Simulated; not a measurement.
{"formula": "Ru2AlGe", "space_group": "P4/mmm", "property": "plasma frequency and Fermi velocity", "method": {"name": "r²SCAN", "program": "The DFT code and BoltzTraP2 26.3.1", "known_error": "In our tests on 28 metals, its plasma frequencies missed the measured ones by 13% in the median and were mostly too high, most of all in the magnets Fe and FeSn, at 1.7 and 2.6 times the measured."}, "notes": ["BoltzTraP2 interpolated the bands from 846 irreducible k-points. The sums over the Fermi surface are at 300 K, without spin–orbit coupling. The plasma frequency is Drude's, unscreened. All electrons are taken to have one mean free path λ, which isn't calculated. Correlations that make electrons heavier are left out."], "caution": "The crystal's structure or ground state is in some doubt; see the notes after the results.", "structure": {"cell": {"a": 2.992, "c": 5.965}, "sites": [["Ru", "2g", 0, 0, 0.2565], ["Al", "1c", 0.5, 0.5, 0], ["Ge", "1d", 0.5, 0.5, 0.5]], "relaxed_in": "r²SCAN", "starting_structure": "a calculated one from the Open Quantum Materials Database"}, "values": {"plasma_frequency_eV": 6.43, "rms_fermi_velocity_1e5_m_per_s": 6.73, "resistivity_times_mean_free_path_1e-16_ohm_m2": 9.74, "lowest_plasma_frequency_eV": 6.07, "highest_plasma_frequency_eV": 6.61, "resistivity_times_mean_free_path_along_best_axis_1e-16_ohm_m2": 9.36, "resistivity_times_mean_free_path_along_worst_axis_1e-16_ohm_m2": 10.6}, "ground_state": {"method": "r²SCAN", "program": "dft", "energy_above_hull_meV_per_atom": 15, "magnetic_order": "none"}, "notes_on_the_results": {"notes": ["The plasma frequency is 6.61 eV in the ab plane and 6.07 along c, with a root mean square of 6.43. On their own k-mesh, these sums have 0.47 states per eV and atom at the Fermi level.", "The resistivity times λ is 9.36 × 10⁻¹⁶ Ω m² in the ab plane and 10.6 along c, with a harmonic mean of 9.74.", "The remaining notes are on the crystal's structure and ground state.", "Another structure of this formula, one from the Materials Project in space group Fm-3m, lies 5 meV per atom below the crystal."]}, "run_times": {"this_property": ["r²SCAN single point with band energies, 5 runs (4 atoms, 810 k-points): from 7 s (bands at 135 k-points) to 15 s (bands at 354 k-points) on 4 vCPUs, summing to 53 s.", "BoltzTraP2, band interpolation and Boltzmann transport, 3 runs (4 atoms, 5 bands): from 14 s (354 irreducible k-points) to 26 s (846 irreducible k-points) on 4 vCPUs (AMD EPYC), summing to 59 s.", "Together these used 7.5 vCPU-minutes."]}}